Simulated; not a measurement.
{"formula": "Ag2CrTe4", "space_group": "Imma", "property": "relaxed structure and formation energy", "method": {"name": "r²SCAN+rVV10", "program": "dft"}, "notes": ["A learned potential took the relaxation's first steps, and DFT finished it. No distortion of lower symmetry was looked for, except any that an order of spins or orbitals brings, so the crystal may be unstable against one.", "The values with spin–orbit coupling rest on a further run, with no atom moved and the spins started along c. All the others leave it out.", "The hull is built from a list of measured and predicted phases of these elements, in the same method. Most of those were relaxed by a learned potential and then loosely by DFT, which in a few left the potential's cell as it was.", "In our tests the cohesive energies of 22 transition metals missed by 0.4 eV per atom on average, and a compound carries its elements' errors in proportion.", "The states at the Fermi level are averaged over about 0.1 eV.", "A label such as Ag1 counts that element's sites, in the structure's order.", "The formation energy is relative to fcc Ag, antiferromagnetic bcc Cr and trigonal Te.", "Our list of phases has no other structure of this formula, so none was compared.", "r²SCAN+rVV10 can give a metal moments that are too large, or that the real one lacks, and can choose the wrong order."], "values": {"formation_energy_eV_per_atom": -0.128, "energy_above_hull_meV_per_atom": 80, "cohesive_energy_eV_per_atom": 3.0, "band_gap_eV": 0.0, "states_at_fermi_level_per_eV_per_atom": 0.52, "unenhanced_sommerfeld_coefficient_mJ_per_K2_per_mol_of_atoms": 1.23, "density_g_per_cm3": 6.72, "volume_Å3_per_atom": 27.47, "magnetic_order": "antiferromagnetic", "kind_of_order_is_decided_in_this_method": true, "net_moment_μB_per_formula_unit": 0.0, "formation_energy_with_spin_orbit_eV_per_atom": -0.131, "band_gap_with_spin_orbit_eV": 0.0, "states_at_fermi_level_with_spin_orbit_per_eV_per_atom": 0.5, "dimensions_of_bonding": 3, "is_polar": false, "nearest_neighbours_Å": {"Cr–Te": 2.7, "Ag–Te": 2.72}, "neighbours": {"Ag1": "6 Te (4 at 2.82 and 2 at 2.87 Å) [AgTe₆ octahedron, angles 82 to 98°]", "Ag2": "4 Te at 2.72 Å [AgTe₄ tetrahedron, angles 102 to 122°]", "Cr": "6 Te (2 at 2.70 and 4 at 2.71 Å) [CrTe₆ octahedron, angles 85 to 95°]", "Te1": "2 Cr at 2.71 Å and 2 Ag at 2.72 and 2.87 Å", "Te2": "1 Cr at 2.70 Å and 3 Ag (1 at 2.72 and 2 at 2.82 Å)"}, "shortest_distances_of_other_pairs_Å": {"Cr–Cr": 3.99}, "lowest_mixture_of_other_formulas": [{"formula": "AgCr2Te4", "space_group": "Fd-3m", "share_of_atoms": 0.5, "formation_energy_eV_per_atom": -0.364, "structure_is_from": "the Materials Project"}, {"formula": "Ag2Te", "space_group": "P2_1/c", "share_of_atoms": 0.321, "formation_energy_eV_per_atom": -0.081, "structure_is_from": "the Materials Project"}, {"formula": "Te", "share_of_atoms": 0.179}], "energy_above_that_mixture_meV_per_atom": 80}, "structure": {"cell": {"a": 7.98, "b": 8.409, "c": 11.462}, "sites": [["Ag", "4a", 0, 0, 0], ["Ag", "4e", 0, 0.25, 0.6349], ["Cr", "4c", 0.25, 0.25, 0.25], ["Te", "8h", 0, 0.0321, 0.2496], ["Te", "8i", 0.2353, 0.25, 0.0151]], "relaxed_in": "r²SCAN+rVV10", "before_relaxation": {"source": "a calculated one from the Alexandria database", "space_group": "Imma", "cell": {"a": 8.022, "b": 8.447, "c": 11.724}, "sites": [["Ag", "4a", 0, 0, 0], ["Ag", "4e", 0, 0.25, 0.6291], ["Cr", "4c", 0.25, 0.25, 0.25], ["Te", "8h", 0, 0.0344, 0.2519], ["Te", "8i", 0.2337, 0.25, 0.0219]]}}, "notes_on_the_results": {"notes": ["Through its 6 Te, Ag1 shares edges with 2 Ag and 4 Cr, and corners with 6 Ag (Ag–Te–Ag 114 to 118°). Through its 4 Te, Ag2 shares corners with 6 Ag (Ag–Te–Ag 114 to 118°) and 6 Cr. Through its 6 Te, Cr shares edges with 4 Ag and 2 Cr, and corners with 6 Ag."], "on_the_method": {"known_error": "On compounds with a large volume per atom in our tests, it missed measured formation enthalpies by 0.06 eV per atom and volumes by 1.7% on average. Its competing phases and elements may have used any of our builds. Put on one zero, their energies agreed within 0.13 meV per atom in nine of ten, but about one magnetic run in fifty ended in another state."}}, "run_times": {"relaxation_and_ground_state": ["The learned potential PET-OMat, first guess at the structure, which DFT may not use (14 atoms): 12 s on 4 vCPUs (AMD EPYC).", "r²SCAN+rVV10 single point (14 atoms, 3×3×3 k-mesh, spin-polarised): 18 s on 4 vCPUs (AMD EPYC).", "r²SCAN+rVV10 single point, 11 runs: from 10 s (14 atoms, 5×5×5 k-mesh, light settings) to 69 s (28 atoms, 144 k-points, spin-polarised) on 16 vCPUs (AMD EPYC), summing to 5.2 min.", "r²SCAN+rVV10 relaxation, 3 runs (spin-polarised): from 31 s (14 atoms, 5×5×5 k-mesh, 6 steps) to 67 s (28 atoms, 72 k-points, 4 steps) on 16 vCPUs (AMD EPYC), summing to 2.5 min.", "r²SCAN+rVV10 single point with band energies (28 atoms, 144 k-points, bands at 90 k-points, spin-polarised): 2.3 min on 16 vCPUs (AMD EPYC).", "r²SCAN+rVV10 single point with density of states (28 atoms, 36 k-points, 288-point k-mesh for the density of states, spin-polarised): 74 s on 16 vCPUs (AMD EPYC).", "r²SCAN+rVV10+SOC single point with density of states (28 atoms, 36 k-points, 288-point k-mesh for the density of states): 4.7 min on 16 vCPUs (AMD EPYC).", "Together these used 4.3 vCPU-hours."]}}